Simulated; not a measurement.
{"formula": "AuSb", "space_group": "Fm-3m", "property": "plasma frequency and Fermi velocity", "method": {"name": "r²SCAN", "program": "The DFT code and BoltzTraP2 26.3.1", "known_error": "In our tests on 28 metals, its plasma frequencies missed the measured ones by 13% in the median and were mostly too high, most of all in the magnets Fe and FeSn, at 1.7 and 2.6 times the measured."}, "notes": ["BoltzTraP2 interpolated the bands from 145 irreducible k-points. The sums over the Fermi surface are at 300 K, without spin–orbit coupling. The plasma frequency is Drude's, unscreened. All electrons are taken to have one mean free path λ, which isn't calculated. Correlations that make electrons heavier are left out."], "structure": {"cell": {"a": 5.7}, "sites": [["Au", "4a", 0, 0, 0], ["Sb", "4b", 0.5, 0.5, 0.5]], "relaxed_in": "r²SCAN", "starting_structure": "a calculated one, made by putting other elements into a structure from the Materials Project or the Crystallography Open Database and relaxing it with the learned potential PET-OMat"}, "values": {"plasma_frequency_eV": 9.98, "rms_fermi_velocity_1e5_m_per_s": 13.8, "resistivity_times_mean_free_path_1e-16_ohm_m2": 7.01}, "ground_state": {"method": "r²SCAN", "program": "dft", "energy_above_hull_meV_per_atom": 27, "magnetic_order": "none"}, "notes_on_the_results": {"notes": ["On their own k-mesh, these sums have 0.46 states per eV and atom at the Fermi level."]}, "run_times": {"this_property": ["r²SCAN single point with band energies, 3 runs (2 atoms, 1,024 k-points): from 3 s (bands at 72 k-points) to 7 s (bands at 320 k-points) on 4 vCPUs (Intel Xeon), summing to 14 s.", "BoltzTraP2, band interpolation and Boltzmann transport, 2 runs (2 atoms, 4 bands): 6 s (72 irreducible k-points) and 7 s (145 irreducible k-points) on 4 vCPUs (AMD EPYC).", "Together these used 1.8 vCPU-minutes."]}}